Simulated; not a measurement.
{"formula": "FrSb2S4", "space_group": "P-1", "property": "refractive index and optical absorption", "method": {"name": "r²SCAN+rVV10 by independent particles, moved to HSE06's gap, without excitons, local fields, phonons or spin–orbit coupling", "program": "dft", "known_error": "In our tests on 54 crystals with direct gaps over 1.2 eV, it missed the refractive index measured below the gap by 3% on average, while Abbe numbers were about a quarter too high, and absorption near the edge was often only half the measured."}, "notes": ["If p, d or f levels of Sb form a band edge, spin–orbit coupling mixes them, which can brighten a weak or forbidden transition, though not one that parity forbids, and can shrink the spread between polarisations.", "The onsets share the error of HSE06's gap. In our tests on 150 semiconductors to which it gave 1 to 4 eV, HSE06 missed the measured gap by 0.3 eV on average, and was up to about 1 eV too narrow in ionic ones.", "Coordinates of k are in the reciprocal axes of the conventional cell.", "The remaining notes are on the crystal's structure and ground state.", "Nearly all the compounds of Fr from which the hull is built are copies of like elements' compounds, so a missing competing phase is likelier than usual.", "The gap in r²SCAN+rVV10 is typically 20 to 30% too narrow, by our tests."], "values": {"refractive_index_at_long_wavelengths": 2.68, "electronic_permittivity": 7.18, "refractive_index_at_589_nm": 3.01, "refractive_index_at_589_nm_by_polarisation": {"at 20° from a": 2.65, "at 17° from b": 3.1, "at 28° from c": 3.24}, "birefringence_at_long_wavelengths": 0.399, "birefringence_at_589_nm": 0.595, "abbe_number": null, "onset_of_direct_absorption_at_1_per_μm_eV": 2.43, "onset_above_band_gap_eV": 0.47, "onset_of_direct_absorption_at_10_per_μm_eV": 2.75, "direct_absorption_at_589_nm_per_μm": 0, "efficiency_of_an_ideal_solar_cell_0.5_μm_thick_by_direct_absorption_percent": 11.0}, "structure": {"cell": {"a": 6.469, "b": 6.76, "c": 9.688, "alpha": 80.33, "beta": 88.97, "gamma": 75.28}, "sites": [["Fr", "2i", 0.1772, 0.1643, 0.0684], ["Sb", "2i", 0.1602, 0.1839, 0.5457], ["Sb", "2i", 0.4149, 0.5941, 0.6759], ["S", "2i", 0.0875, 0.475, 0.7129], ["S", "2i", 0.2041, 0.8411, 0.4108], ["S", "2i", 0.3119, 0.9265, 0.7618], ["S", "2i", 0.4131, 0.5767, 0.0761]], "relaxed_in": "r²SCAN+rVV10", "starting_structure": "a guess, made by putting other elements into another crystal's structure, with its cell estimated from like compounds, by learned potentials and a fit to DFT's volumes"}, "ground_state": {"method": "r²SCAN+rVV10", "program": "dft", "energy_above_hull_meV_per_atom": 0, "magnetic_order": "none"}, "notes_on_the_results": {"notes": ["Every transition is moved up by 0.48 eV, which makes the least direct gap 2.33 eV, as in HSE06. The band gap in HSE06 is 1.96 eV, and without phonons nothing is absorbed between the two.", "The transition across r²SCAN+rVV10's least direct gap, at a point near k = (0.54, 0.33, 0.13), is weak: its Kane energy 2|p|²/m is 0.11 eV, as a mean over polarisations. The first transition at that point whose mean Kane energy is 1 eV or more lies 0.93 eV higher.", "Some polarisation reaches 1 per μm at 2.38 eV, and at 2.67 eV all of them do, a spread of 0.29 eV. The first polarisation lies at 36° from c and the last at 23° from a, 76° apart.", "Up to 9 eV, the mean ε₂, smoothed by 0.1 eV, has a peak of 11 at 4.7 eV.", "The mean index rises by 0.4347 from 656 to 486 nm, for an Abbe number of 4.6, which doesn't count, since the crystal absorbs at or near those wavelengths.", "Sunlight (AM1.5G) offers 15.6 mA/cm² above the band gap of 1.96 eV, of which a film 500 nm thick on a mirror, with no reflection at its front, absorbs 7.3 by direct transitions. With only the radiative loss of a perfect absorber with that gap, a film's efficiency would be 11.0%. With so indirect a gap a real film also absorbs with a phonon's help, as silicon does, and could be far more efficient."]}, "run_times": {"this_property": ["HSE06 single point with band energies (14 atoms, 40 k-points, bands at 6 k-points): 33 s on 32 vCPUs (Intel Xeon).", "r²SCAN+rVV10 single point with independent-particle optics, 2 runs (14 atoms, 48 k-points): 38 s (1 k-point for the optics, 27 empty bands) and 1.9 min (72 empty bands, k·p interpolation between the k-points) on 16 vCPUs.", "Together these used 58 vCPU-minutes."]}}